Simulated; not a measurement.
{"formula": "CsRb2NpF6", "space_group": "C2/m", "property": "relaxed structure and formation energy", "method": {"name": "r²SCAN+U (U = 1 eV on Np)", "program": "dft", "known_error": "On 18 oxides and halides of Np and Pu in our tests, each left out of the fit of its elements' energies, it missed measured formation enthalpies by 0.04 eV per atom on average, but, partly against estimated enthalpies, it put some halides 0.05 to 0.27 too low."}, "notes": ["A learned potential took the relaxation's first steps, and DFT finished it. No distortion of lower symmetry was looked for, except any that an order of spins or orbitals brings, so the crystal may be unstable against one.", "The values with spin–orbit coupling rest on a further run, with no atom moved and the spins started along c. All the others leave it out.", "The hull is built from a list of measured and predicted phases of these elements, in the same method. Most of those were relaxed by a learned potential and then loosely by DFT, which in a few left the potential's cell as it was.", "The energies of the metals with a U, and of O₂, F₂ and Cl₂, each have a shift that is fitted to measured formation enthalpies.", "In our tests on halides, partly against estimated enthalpies, the method favoured trivalent Np too much, by up to 0.25 eV per atom, which bears on the energy above the hull.", "A label such as F1 counts that element's sites, in the structure's order.", "The formation energy is relative to bcc Cs, bcc Rb, Np's fitted energy and F₂'s fitted energy.", "Our list of phases has no other structure of this formula, so none was compared.", "The moments on neptunium are the spins alone, without the orbital moment, which opposes the spin and is usually as large or larger. The real moments on neptunium, and their order, may be quite different, or they may vanish.", "Neptunium has no stable isotope, so this crystal is radioactive.", "The formation energy isn't corrected for spin–orbit coupling.", "In our tests on NpO₂ and PuO₂, the gap in r²SCAN+U was 0.9 to 1.4 eV too narrow (against the measured gaps in McCleskey et al., J. Appl. Phys. 113, 013515, 2013).", "With spin–orbit coupling a gap in r²SCAN+U is usually too narrow, so it needn't be nearer the real one than the gap without.", "r²SCAN+U can choose the wrong magnetic order, or give one to a crystal that really has none."], "caution": "Some of these results are doubtful; see the notes after them.", "values": {"formation_energy_eV_per_atom": -3.367, "energy_above_hull_meV_per_atom": 65, "band_gap_eV": 1.35, "gap_is_direct": true, "least_direct_gap_eV": 1.35, "density_g_per_cm3": 4.52, "volume_Å3_per_atom": 24.06, "magnetic_order": "ferromagnetic", "kind_of_order_is_decided_in_this_method": false, "net_moment_μB_per_formula_unit": 4.0, "band_gap_with_spin_orbit_eV": 1.03, "dimensions_of_bonding": 3, "is_polar": false, "nearest_neighbours_Å": {"Np–F": 2.32, "Rb–F": 2.78, "Cs–F": 2.9}, "neighbours": {"Cs": "6 F (4 at 2.90 and 2 at 3.05 Å) [CsF₆ octahedron, angles 82 to 98°]", "Rb": "5 F (1 at 2.78, 2 at 2.81 and 2 at 2.85 Å)", "Np": "6 F at 2.32 Å [NpF₆ octahedron, angles 86 to 94°]", "F1": "1 Np at 2.32 Å, 1 Rb at 2.78 Å and 1 Cs at 3.05 Å", "F2": "1 Np at 2.32 Å, 2 Rb at 2.81 and 2.85 Å and 1 Cs at 2.90 Å"}, "lowest_mixture_of_other_formulas": [{"formula": "RbNpF4", "space_group": "Pnma", "share_of_atoms": 0.6, "formation_energy_eV_per_atom": -3.804, "structure_is_from": "Alexandria"}, {"formula": "CsF", "space_group": "Fm-3m", "share_of_atoms": 0.2, "formation_energy_eV_per_atom": -2.867, "structure_is_from": "the Materials Project"}, {"formula": "RbF", "space_group": "Fm-3m", "share_of_atoms": 0.2, "formation_energy_eV_per_atom": -2.881, "structure_is_from": "the Materials Project"}], "energy_above_that_mixture_meV_per_atom": 65}, "structure": {"cell": {"a": 11.971, "b": 6.956, "c": 6.954, "beta": 123.79}, "sites": [["Cs", "2a", 0, 0, 0], ["Rb", "4i", 0.248, 0, 0.713], ["Np", "2d", 0, 0.5, 0.5], ["F", "4i", 0.2923, 0, 0.1494], ["F", "8j", 0.086, 0.2729, 0.3721]], "relaxed_in": "r²SCAN+U (U = 1 eV on Np)", "before_relaxation": {"source": "a calculated one from the Alexandria database", "space_group": "C2/m", "cell": {"a": 11.982, "b": 7.035, "c": 7.007, "beta": 123.5}, "sites": [["Cs", "2a", 0, 0, 0], ["Rb", "4i", 0.2467, 0, 0.7141], ["Np", "2d", 0, 0.5, 0.5], ["F", "4i", 0.2966, 0, 0.1542], ["F", "8j", 0.0812, 0.2727, 0.3705]]}}, "notes_on_the_results": {"notes": ["The lowest orders that were compared lie within 1 meV per magnetic atom of each other, so in this method the crystal would order only below about 10 K, if at all, unless other pairs of spins couple more strongly.", "The magnetic order is undecided, since the lowest states are too close to rank with confidence.", "Occupations of the f shells' natural orbitals, out of 1 for each spin, with U = 1 eV on Np: Np, majority 1.00 × 4, 0.04 × 2, 0.01 and minority 0.04 × 2, 0.03, 0.01 × 3, 0.00. These 5f orbitals are found without spin–orbit coupling, which would mix them, so the real states are combinations of them.", "The electrons with a U may settle in several states, and this is the lowest that a search found in this cell.", "The band gap is direct, at Γ. Both edges of the gap belong to the majority spin. The valence bands are as high at the zone-boundary point k = (1, 0, 0), to within 0.01 eV. Here k is in the reciprocal axes of the conventional cell."]}, "run_times": {"relaxation_and_ground_state": ["The learned potential PET-OMat, first guess at the structure, which DFT may not use (10 atoms): 15 s on 4 vCPUs (AMD EPYC).", "r²SCAN+U single point, 10 runs (spin-polarised): from 9 s (10 atoms, 24 k-points, light settings) to 95 s (10 atoms, 48 k-points) on 4 vCPUs, summing to 6.6 min.", "r²SCAN+U single point, 5 runs (spin-polarised): from 11 s (20 atoms, 24 k-points, light settings) to 68 s (20 atoms, 96 k-points) on 16 vCPUs (Intel Xeon), summing to 3.3 min.", "r²SCAN+U search for the lowest filling of the orbitals, 2 runs (10 atoms, 16 k-points, spin-polarised, light settings): 25 to 35 s each on 4 vCPUs (Intel Xeon).", "r²SCAN+U relaxation (10 atoms, 72 k-points, spin-polarised, 6 steps): 75 s on 16 vCPUs (Intel Xeon).", "r²SCAN+U single point with band energies, 2 runs (10 atoms, 192 k-points, spin-polarised): 27 s (bands at 19 k-points) and 42 s (bands at 68 k-points) on 16 vCPUs (Intel Xeon).", "r²SCAN+U single point with band energies (10 atoms, 3×3×3 k-mesh, bands at 13 k-points, spin-polarised): 19 s on 4 vCPUs (AMD EPYC).", "r²SCAN+U+SOC single point with band energies, 2 runs (10 atoms, 3×3×3 k-mesh): 90 s (bands at 13 k-points) and 91 s (with a search for the band edges over many further k-points) on 16 vCPUs.", "Together these used 2.9 vCPU-hours."]}}